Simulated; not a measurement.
{"formula": "Pt8In2Bi", "space_group": "P4/mmm", "property": "electric field gradients and quadrupole couplings", "method": {"name": "r²SCAN", "program": "dft", "known_error": "These runs use's own PAW data, which differ from the ground state's."}, "notes": ["Spin–orbit coupling is left out, which can move the gradients at and beside Pt, In and Bi. In our tests it moved some heavy elements' by next to nothing, and Bi's in Bi₂Se₃ by over half."], "values": {"sites": {"Pt1": {"Vzz_1e21_V_per_m2": -10.7, "asymmetry": 0.12}, "Pt2": {"Vzz_1e21_V_per_m2": -10.7, "asymmetry": 0.0}, "Pt3": {"Vzz_1e21_V_per_m2": 10.7, "asymmetry": 0.03}, "In": {"Vzz_1e21_V_per_m2": -0.76, "asymmetry": 0.0, "isotope": "115In", "quadrupole_coupling_size_MHz": 14.1, "highest_NQR_line_MHz": 2.35}, "Bi": {"Vzz_1e21_V_per_m2": -11.0, "asymmetry": 0.0, "Vzz_axis": "along c", "isotope": "209Bi", "quadrupole_coupling_size_MHz": 112, "highest_NQR_line_MHz": 18.7}}}, "structure": {"cell": {"a": 4.018, "c": 11.892}, "sites": [["Pt", "2e", 0, 0.5, 0.5], ["Pt", "2g", 0, 0, 0.3322], ["Pt", "4i", 0, 0.5, 0.1641], ["In", "2h", 0.5, 0.5, 0.3315], ["Bi", "1a", 0, 0, 0]], "relaxed_in": "r²SCAN", "starting_structure": "a guess, made by putting other elements into another crystal's structure, and relaxing or resizing it with learned potentials"}, "ground_state": {"method": "r²SCAN", "program": "dft", "energy_above_hull_meV_per_atom": 31, "magnetic_order": "none"}, "notes_on_the_results": {"notes": ["The gradients are for atoms at rest. Vzz is the tensor's principal value of largest size. A coupling is the size of eQVzz/h, for the isotope's tabulated quadrupole moment Q (Stone, IAEA, INDC(NDS)-0833, 2021, and for Bi arXiv:2503.19488). A site's number counts its element's sites in the structure's order.", "By Löwdin's projections in the DFT code, Bi's p orbital along the axis of Vzz holds 1.12 electrons, and the two across it 1.06 each on average. These counts move charge from anions to cations, so they compare only between sites with like neighbours, and to about 0.03 electron. In our tests an imbalance of under 0.2 electron followed the gradient poorly.", "The gradient at Pt1, Pt2 and Pt3 is what is left of large parts that cancel.", "At Pt1, Pt2, Pt3 and In, a coarser mesh of k-points may change the gradient by up to a quarter, or by 0.04 × 10²¹ V/m² where it is small.", "We haven't compared a gradient at Pt1, Pt2 and Pt3 with measurement, so the known error doesn't cover it."]}, "run_times": {"this_property": ["r²SCAN single point with electric field gradients (11 atoms, 968 k-points): 38 s on 4 vCPUs (Intel Xeon).", "r²SCAN single point with electric field gradients on a coarser k-mesh as a check (11 atoms, 432 k-points): 2.0 min on 4 vCPUs (Intel Xeon).", "r²SCAN single point (11 atoms, 432 k-points): 28 s on 4 vCPUs (AMD EPYC).", "Together these used 13 vCPU-minutes."]}}